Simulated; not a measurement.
{"material": "Pm-3m YPd₃(111) on Pm-3m YZn(111)", "family": "joints between two conductors", "design": {"substrate": "YZn", "film": "YPd3", "fit": 1}, "method": "One abrupt interface between two stoichiometric slabs in vacuum, at 0 K, with the film strained to the substrate. Indices are on the axes of each space group's standard setting. Each crystal was relaxed beforehand in r²SCAN+rVV10 in VASP. The learned potential PET-MAD ranked its faces and endings, and with D3 chose the arrangement, and but for magnetic metals and some other magnets set the film's thinning and inner displacements and each slab's far face, which DFT holds as they are. r²SCAN+rVV10 in our DFT code (PAW, 480 eV, dipole correction) relaxed up to 6 Å on each side of the interface, and the same atoms of each slab alone, for up to three pairs of endings. The values are those of the pair with the highest work of separation less the cost of its two cuts, which is the potential's less what the bare slabs gain in DFT.", "check_against_measurements": {"summary": "The works were compared with published values for 30 pairs. The 6 pairs of solid elements, whose values rest on estimated surface energies, were 0.27 J/m² off (root mean square), but the 24 of a metal on a carbide, nitride or boride, mostly measured as liquid drops and then raised by 28% (the median by which the solid metals' calculated surface energies exceed their liquids' measured surface tensions), were 1.3 J/m² too high on average, and their differences hardly beat predicting none (1.15 against 1.26 J/m²). The work functions of 41 faces, nearly all of elements, were 0.31 eV off, and 0.11 eV too low on average. Works between other compounds, and the distance, are unchecked. About a fifth of the library was added after this comparison: most of its magnets, ordered alloys and semimetals, every crystal of over 24 atoms, and those with Pr, Nd or a noble gas.", "properties": {"work of separation": {"bar": "missed, with an error in a change of 1.18 J/m², against a bar of 0.45 and 1.44 for predicting no change", "least_change_taken_as_resolved": "1.45 J/m²"}, "contact potential": {"bar": "missed, with an error in a change of 0.41 eV, against a bar of 0.30 and 0.82 for predicting no change", "least_change_taken_as_resolved": "0.45 eV"}}}, "warnings": ["Nothing tests how far the two crystals would react in time, or whether this interface could be grown. Other faces, endings or oxygen contents can give very different values."], "substrate": {"formula": "YZn", "space_group": "Pm-3m", "lattice_lengths_A": [3.553, 3.553, 3.553], "face": "(111)", "cells_in_the_ending": 1, "outer_planes_before_relaxing": "Zn, Y at 1.0 Å, Zn at 2.1 Å", "on_the_relaxed_bare_face": "each element's outermost atom lies at a depth of 0.0 Å for Zn and 0.7 Å for Y", "bare_work_function_eV": 3.79}, "film": {"formula": "YPd3", "space_group": "Pm-3m", "lattice_lengths_A": [4.083, 4.083, 4.083], "face": "(111)", "cells_in_the_ending": 1, "outer_planes_before_relaxing": "YPd₃, YPd₃ at 2.4 Å", "on_the_relaxed_bare_face": "each element's outermost atom lies at a depth of 0.0 Å for Y and 0.1 Å for Pd", "note": "The lattice lengths are the unstrained crystal's, and the bare levels the strained film's.", "bare_work_function_eV": 4.15}, "fit": "3 cells of YPd₃(111) on 4 of YZn(111), with [11-2] along [10-1], in 87.5 Å² and 108 atoms; the film is strained by +0.5% and +0.5% in the plane and −0.3% along its normal", "values": {"work_of_separation_J_per_m2": 2.78, "shortest_distance_across_A": 2.54, "contact_potential_eV": 0.36}, "standard_errors": {}, "definitions": {"work_of_separation_J_per_m2": "The energy to part the interface into two relaxed slabs, with the film still strained.", "shortest_distance_across_A": "The shortest distance between an atom of the substrate and one of the film.", "contact_potential_eV": "The film's work function less the substrate's, on the bare faces that join."}, "search": ["the learned potential PET-MAD, with D3's dispersion, relaxed 32 placings of 2 pairs of endings, and has a work of separation of 2.73 J/m² for this one", "YZn ends, before relaxing and in one cell of its face, in Zn, Y at 1.0 Å, Zn at 2.1 Å", "YPd₃ ends, before relaxing and in one cell of its face, in YPd₃, YPd₃ at 2.4 Å"], "other_endings": ["in the same DFT with YZn ending in Y, Zn at 1.0 Å, Y at 2.1 Å, which ranks 0.31 J/m² behind: contact potential +1.58 eV and work of separation 2.47 J/m², with a bare work function of 2.56 eV for YZn and Pd–Zn nearest across (its joined cell's furthest atom, of Pd, moved 1.75 Å; less sure, for a rearranged joined cell)"], "bonding": "shortest distance across 2.54 Å (Pd–Zn, the film's atom first); contacts within 1.17 times their covalent radii and 0.7 Å of both atoms' shortest: Pd–Zn 10.3 per nm² at 2.54–2.61 Å, Pd–Y 10.3 per nm² at 2.90–3.12 Å, Y–Zn 3.4 per nm² at 2.91–2.92 Å, Y–Y 3.4 per nm² at 3.42–3.43 Å", "structure": {"cell_A": [[10.049, 0.0, 0.0], [-5.025, 8.703, 0.0], [0.0, 0.0, 35.84]], "symbols": "Y Zn Y Zn Y Zn Y Zn Y Zn Y Zn Y Zn Y Zn Y Zn Y Zn Y Zn Y Zn Y Zn Y Zn Y Zn Y Zn Y Zn Y Zn Y Zn Y Zn Y Zn Y Zn Y Zn Y Zn Y Pd Pd Pd Y Pd Pd Pd Y Pd Pd Pd Y Pd Pd Pd Y Pd Pd Pd Y Pd Pd Pd Y Pd Pd Pd Y Pd Pd Pd Y Pd Pd Pd Y Pd Pd Pd Y Pd Pd Pd Y Pd Pd Pd Y Pd Pd Pd Y Pd Pd Pd Y Pd Pd Pd", "substrate_atoms": 48, "positions_from_the_learned_potential_A": [[5.02, 8.7, 6.76], [-0.0, 2.9, 7.64], [2.51, 1.45, 8.69], [0.0, 0.0, 9.72], [-0.0, 2.9, 10.76], [2.51, 1.45, 11.77], [0.01, 0.01, 12.81], [0.0, 2.91, 13.82], [2.52, 1.45, 14.8], [4.96, 8.69, 16.04], [0.08, 2.93, 16.92], [2.54, 1.45, 17.77], [7.53, 4.35, 6.76], [-2.51, 7.25, 7.64], [0.0, 5.8, 8.69], [-2.51, 4.35, 9.72], [-2.51, 7.25, 10.76], [-0.0, 5.8, 11.77], [7.54, 4.35, 12.82], [-2.51, 7.25, 13.81], [0.02, 5.84, 14.77], [-2.49, 4.35, 16.01], [-2.57, 7.29, 16.93], [-0.03, 5.71, 17.56], [-0.0, 8.7, 6.76], [5.02, 2.9, 7.64], [7.54, 1.45, 8.69], [5.03, 0.0, 9.72], [5.02, 2.9, 10.76], [7.54, 1.45, 11.77], [5.02, 0.01, 12.8], [5.03, 2.9, 13.81], [7.54, 1.41, 14.77], [0.01, 8.68, 16.03], [5.02, 2.86, 16.93], [7.48, 1.52, 17.56], [2.51, 4.35, 6.76], [2.51, 7.25, 7.64], [5.03, 5.8, 8.69], [2.51, 4.35, 9.72], [2.51, 7.25, 10.76], [5.02, 5.8, 11.77], [2.51, 4.34, 12.8], [2.51, 7.25, 13.87], [4.99, 5.81, 14.77], [2.54, 4.42, 16.01], [2.48, 7.27, 17.29], [5.07, 5.87, 17.56], [-2.5, 4.36, 29.08], [0.01, 0.0, 28.98], [5.03, 5.81, 28.98], [-2.51, 7.26, 28.98], [-0.83, 7.26, 26.7], [-3.33, 5.79, 26.71], [1.69, 0.02, 26.71], [-0.84, 4.36, 26.71], [-4.18, 7.26, 24.36], [-1.67, 2.9, 24.36], [-1.67, 5.8, 24.36], [5.87, 4.35, 24.36], [-2.5, 4.36, 21.99], [-5.01, 8.68, 22.06], [5.04, 5.8, 22.03], [-2.52, 7.24, 22.02], [-0.78, 7.34, 19.84], [-3.31, 5.81, 19.53], [-3.34, 8.6, 19.61], [-0.84, 4.32, 19.55], [2.53, 7.26, 29.08], [5.03, 2.91, 28.98], [5.03, 0.0, 28.98], [7.54, 1.46, 28.98], [-0.83, 1.45, 26.7], [1.69, 8.69, 26.71], [6.71, 2.92, 26.71], [4.18, 7.26, 26.71], [5.87, 1.45, 24.36], [3.36, 5.8, 24.36], [8.38, 0.0, 24.36], [0.85, 7.26, 24.36], [2.52, 7.25, 21.99], [5.05, 2.9, 22.02], [5.05, 0.02, 22.06], [7.55, 1.47, 22.04], [-0.78, 1.37, 19.84], [6.7, 0.11, 19.63], [6.69, 2.93, 19.56], [4.28, 7.22, 19.63], [2.53, 1.46, 29.08], [0.01, 5.81, 28.98], [0.01, 2.91, 28.98], [2.52, 4.36, 28.98], [4.19, 4.36, 26.7], [1.69, 2.89, 26.71], [1.69, 5.82, 26.71], [4.18, 1.46, 26.71], [0.85, 4.35, 24.36], [3.36, 0.0, 24.36], [3.36, 2.9, 24.36], [0.85, 1.45, 24.36], [2.52, 1.45, 21.99], [-0.0, 5.8, 22.03], [0.0, 2.92, 22.02], [2.5, 4.36, 22.06], [4.1, 4.36, 19.85], [1.6, 2.95, 19.61], [1.59, 5.74, 19.62], [4.28, 1.51, 19.61]], "relaxed_positions_A": [[5.02, 8.7, 6.76], [-0.0, 2.9, 7.64], [2.51, 1.45, 8.69], [0.0, 0.0, 9.72], [-0.0, 2.9, 10.76], [2.51, 1.45, 11.77], [0.02, 0.01, 12.79], [-0.01, 2.91, 13.79], [2.52, 1.45, 14.79], [4.94, 8.69, 16.07], [0.1, 2.91, 16.95], [2.54, 1.44, 17.77], [7.53, 4.35, 6.76], [-2.51, 7.25, 7.64], [0.0, 5.8, 8.69], [-2.51, 4.35, 9.72], [-2.51, 7.25, 10.76], [0.0, 5.8, 11.77], [7.54, 4.35, 12.79], [-2.5, 7.25, 13.78], [0.03, 5.84, 14.76], [-2.49, 4.34, 15.98], [-2.56, 7.3, 16.94], [-0.01, 5.71, 17.59], [-0.0, 8.7, 6.76], [5.02, 2.9, 7.64], [7.54, 1.45, 8.69], [5.03, 0.0, 9.72], [5.02, 2.9, 10.76], [7.54, 1.45, 11.77], [5.01, 0.02, 12.79], [5.04, 2.9, 13.79], [7.55, 1.4, 14.77], [0.03, 8.66, 16.02], [5.01, 2.84, 16.94], [7.47, 1.5, 17.59], [2.51, 4.35, 6.76], [2.51, 7.25, 7.64], [5.03, 5.8, 8.69], [2.51, 4.35, 9.72], [2.51, 7.25, 10.76], [5.02, 5.8, 11.77], [2.52, 4.33, 12.79], [2.52, 7.24, 13.83], [5.0, 5.82, 14.76], [2.55, 4.43, 16.02], [2.48, 7.26, 17.35], [5.08, 5.88, 17.58], [-2.5, 4.36, 29.1], [0.01, 0.01, 29.0], [5.03, 5.81, 29.01], [-2.51, 7.26, 29.01], [-0.84, 7.26, 26.72], [-3.34, 5.8, 26.73], [1.68, 0.02, 26.73], [-0.85, 4.36, 26.73], [-4.18, 7.26, 24.38], [-1.67, 2.91, 24.38], [-1.67, 5.81, 24.38], [5.87, 4.36, 24.38], [-2.51, 4.36, 22.01], [-5.01, 8.69, 22.08], [5.05, 5.81, 22.04], [-2.52, 7.25, 22.03], [-0.78, 7.35, 19.87], [-3.31, 5.79, 19.54], [-3.33, 8.6, 19.62], [-0.85, 4.32, 19.56], [2.52, 7.26, 29.1], [5.03, 2.91, 29.0], [5.03, 0.01, 29.01], [7.54, 1.46, 29.01], [-0.84, 1.46, 26.72], [1.69, 8.7, 26.73], [6.71, 2.92, 26.73], [4.18, 7.26, 26.73], [5.87, 1.46, 24.38], [3.35, 5.81, 24.38], [8.38, 0.01, 24.38], [0.84, 7.26, 24.38], [2.52, 7.26, 22.02], [5.05, 2.9, 22.03], [5.04, 0.02, 22.08], [7.54, 1.47, 22.05], [-0.78, 1.36, 19.88], [6.7, 0.11, 19.66], [6.69, 2.94, 19.56], [4.27, 7.21, 19.66], [2.52, 1.46, 29.1], [0.01, 5.81, 29.0], [0.0, 2.91, 29.01], [2.51, 4.36, 29.01], [4.19, 4.36, 26.72], [1.69, 2.89, 26.73], [1.68, 5.82, 26.73], [4.18, 1.46, 26.73], [0.84, 4.36, 24.38], [3.35, 0.01, 24.38], [3.35, 2.91, 24.38], [0.84, 1.46, 24.38], [2.52, 1.45, 22.0], [-0.0, 5.8, 22.05], [0.0, 2.93, 22.03], [2.5, 4.36, 22.07], [4.09, 4.36, 19.87], [1.59, 2.93, 19.62], [1.58, 5.75, 19.65], [4.27, 1.52, 19.63]], "largest_force_eV_per_A": 0.017}, "run_times": ["structure search with the learned potential PET-MAD and D3 (108 atoms): 219 s on 16 vCPUs (AMD EPYC).", "r²SCAN+rVV10 relaxation of a slab in our DFT code, 5 runs (48 to 108 atoms): 34 to 257 s each on 16 vCPUs (AMD EPYC, Intel Xeon).", "r²SCAN+rVV10 single point of a slab in our DFT code, 5 runs (48 to 108 atoms): 30 to 406 s each on 16 vCPUs (AMD EPYC, Intel Xeon)."]}